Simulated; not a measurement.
{"material": "amorphous Sb₄₃Si₂₀Te₃₇", "nominal_atomic_percent": {"Sb": 43.0, "Si": 20.0, "Te": 37.0}, "how_its_cells_were_made": "A learned potential (a NEP) cooled 6 melts of about 100 atoms (starting temperature 1200 K) at 0.7 K/ps, under 0.3 GPa, and another, PET-MAD, annealed them. VASP, in r²SCAN+rVV10 without spin, then relaxed each glass's atoms and volume at 0 K. The melts were cooled under a load, which was chosen to bring six trial glasses near their measured densities. So fast a quench leaves more disorder than a real glass has, and the composition may really crystallise or unmix.", "cell": "Number 5 of 6. One cell's values scatter about the glass's.", "atoms_in_the_cell": {"Sb": 42, "Si": 20, "Te": 36}, "structure": {"method": "A learned potential's quench, last relaxed in r²SCAN+rVV10 by our DFT code.", "cubic_cell_side_angstrom": 14.719, "positions_angstrom": {"Sb": [[8.65, 12.03, 5.47], [8.05, 9.22, 5.46], [12.65, 11.14, 7.89], [4.77, 13.61, 5.6], [3.06, 5.06, 11.99], [7.45, 14.47, 2.07], [1.45, 5.41, 8.58], [11.82, 11.8, 10.88], [1.87, 11.21, 5.36], [6.51, 1.16, 5.35], [9.72, 6.36, 2.46], [10.09, 2.34, 14.2], [12.98, 1.87, 1.46], [9.45, 0.3, 9.52], [12.95, 10.87, 13.51], [5.32, 11.64, 14.7], [1.62, 2.85, 10.6], [4.88, 2.62, 3.45], [14.42, 9.5, 9.5], [1.36, 7.05, 5.89], [0.04, 8.05, 2.19], [13.63, 4.32, 5.81], [7.63, 8.81, 2.58], [14.15, 8.28, 12.72], [7.52, 1.37, 13.31], [14.37, 2.38, 7.82], [6.0, 9.28, 13.07], [12.6, 0.18, 7.05], [9.35, 9.42, 10.22], [3.71, 0.13, 0.13], [0.01, 2.4, 3.85], [11.09, 3.98, 12.07], [10.59, 11.76, 3.42], [2.59, 0.85, 2.71], [2.34, 6.23, 14.67], [13.7, 10.98, 4.73], [12.79, 7.14, 8.8], [4.79, 10.87, 10.91], [10.31, 14.57, 2.73], [11.84, 2.04, 10.04], [6.93, 7.8, 10.11], [6.69, 10.93, 8.7]], "Si": [[5.5, 4.31, 11.5], [13.14, 0.67, 11.85], [0.37, 1.66, 12.7], [10.04, 13.64, 11.66], [6.54, 5.09, 0.34], [6.67, 12.75, 3.94], [9.03, 10.78, 1.55], [13.9, 13.42, 10.83], [11.24, 0.22, 13.19], [7.8, 12.46, 0.39], [5.7, 2.47, 9.95], [8.44, 10.18, 12.59], [3.17, 3.8, 5.03], [11.28, 3.84, 4.92], [7.4, 5.68, 11.47], [8.3, 12.51, 12.8], [5.87, 3.37, 13.61], [1.27, 14.54, 13.88], [7.84, 1.94, 10.78], [8.91, 4.05, 10.69]], "Te": [[2.13, 1.8, 6.31], [2.87, 7.26, 10.19], [12.86, 7.01, 0.16], [6.11, 3.07, 7.49], [2.04, 8.93, 13.99], [0.97, 12.42, 12.42], [14.42, 3.47, 14.31], [10.29, 1.7, 5.75], [13.78, 14.25, 4.62], [11.3, 7.64, 11.25], [10.25, 9.47, 14.34], [5.39, 9.64, 6.53], [7.43, 6.34, 7.84], [3.94, 5.78, 6.4], [6.31, 13.64, 8.07], [3.53, 2.92, 14.45], [2.96, 12.79, 2.95], [11.98, 4.5, 2.54], [13.09, 8.13, 4.55], [1.68, 4.86, 3.26], [0.33, 13.57, 8.64], [8.33, 6.28, 13.73], [3.77, 0.93, 10.46], [5.41, 10.75, 2.76], [14.15, 5.23, 10.63], [6.01, 13.24, 11.88], [14.63, 14.2, 1.23], [9.74, 5.84, 5.22], [2.61, 8.9, 3.92], [1.88, 9.33, 7.74], [11.12, 13.23, 0.33], [7.69, 4.35, 2.45], [10.97, 9.03, 7.2], [4.83, 6.78, 1.15], [9.78, 4.97, 8.5], [14.22, 10.77, 1.82]]}}, "density": {"method": "The volume that VASP's r²SCAN+rVV10 gave after the learned potential's quench.", "known_error": "It was about 4% under the measured density in 32 chalcogenide glasses and films.", "g_per_cm3": 5.35}, "thermal_conductivity": {"method": "Calculated by the harmonic theory of Allen and Feldman, in r²SCAN+rVV10 without spin, by our plane-wave PAW DFT code. That relaxed the cell's atoms again at its volume, to 0.003 eV/Å, and found its force constants by perturbation theory, at 300 eV and Γ. They were interpolated to 4×4×4 wavevectors. The long-ranged forces of the Born charges are left out in this cell, where the filled and empty levels at that k-point, which may be a defect's, lie within 0.5 eV, and the levels there are smeared by 0.05 eV. A mode's diffusivity sums its couplings to the others by the heat flux, and we gave that sum's delta function a Gaussian's standard deviation of 0.34 meV, which is four spacings of the lower half of the modes. The modes have Bose–Einstein statistics, and the structure is frozen at every temperature. Anharmonicity, the long free paths of sound waves, any electrons' heat and a film's interfaces are left out.", "known_error": "It usually reads low, and it failed its check on changes. For about 35 chalcogenide glasses and films at room temperature, it gave a median of about 0.75 of the measured value, and 0.6 to 1.15 for eight in ten. Most bulk selenides read about 0.7, as did Ge₂Sb₂Te₅, the best-measured film, while one laboratory's films and two Te-rich glasses mostly read high. It followed the changes among bulk Ge–Ga–Se glasses, but among like tellurides it did worse than assuming none. Other temperatures are unchecked, and many such glasses soften or crystallise below 600 K.", "at_300_k_w_per_m_k": 0.142, "along_x_y_and_z_at_300_k_w_per_m_k": [0.128, 0.146, 0.154], "by_temperature_w_per_m_k": {"100 K": 0.133, "150 K": 0.139, "200 K": 0.141, "250 K": 0.142, "300 K": 0.142, "400 K": 0.143, "500 K": 0.143, "600 K": 0.143}}, "run_times": ["r²SCAN+rVV10 relaxation, perturbation theory and Allen–Feldman sums in our DFT code (98 atoms): 964 s on 16 vCPUs (AMD EPYC)."]}